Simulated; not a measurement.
{"formula": "CaHgI4", "space_group": "P2/m", "property": "refractive index and optical absorption", "method": {"name": "r²SCAN+rVV10 by independent particles, moved to HSE06's gap, without excitons, local fields, phonons or spin–orbit coupling", "program": "dft", "known_error": "In our tests on 54 crystals with direct gaps over 1.2 eV, it missed the refractive index measured below the gap by 3% on average, while Abbe numbers were about a quarter too high, and absorption near the edge was often only half the measured."}, "notes": ["Local fields would lower the index and the absorption most for light polarised perpendicular to its layers. In our tests on four layered semiconductors, that index less the one within the layers was 0.2 to 0.6 too high, so a large birefringence may be half the real one, and a small one many times too small or of the wrong sign. If p, d or f levels of Hg and I form a band edge, spin–orbit coupling mixes them, which can brighten a weak or forbidden transition, though not one that parity forbids, and can shrink the spread between polarisations.", "The onsets share the error of HSE06's gap. In our tests on 150 semiconductors to which it gave 1 to 4 eV, HSE06 missed the measured gap by 0.3 eV on average, and was up to about 1 eV too narrow in ionic ones.", "Coordinates of k are in the reciprocal axes of the conventional cell.", "The remaining notes are on the crystal's structure and ground state.", "The gap of a halide in r²SCAN+rVV10 is typically 25 to 35% too narrow, by our tests.", "With spin–orbit coupling a gap in r²SCAN+rVV10 is usually too narrow, so it needn't be nearer the real one than the gap without."], "caution": "Some of these results are doubtful; see the notes after them.", "structure": {"cell": {"a": 6.954, "b": 4.346, "c": 7.579, "beta": 90.94}, "sites": [["Ca", "1a", 0, 0, 0], ["Hg", "1f", 0, 0.5, 0.5], ["I", "2m", 0.2494, 0, 0.6585], ["I", "2n", 0.2618, 0.5, 0.1709]], "relaxed_in": "r²SCAN+rVV10", "starting_structure": "a calculated one from the Alexandria database"}, "values": {"refractive_index_at_long_wavelengths": 2.25, "electronic_permittivity": 5.08, "refractive_index_at_589_nm": 2.47, "refractive_index_at_589_nm_by_polarisation": {"nearly perpendicular to the bc plane": 2.45, "along b": 2.47, "at 5° from c": 2.49}, "birefringence_at_long_wavelengths": 0.044, "birefringence_at_589_nm": 0.034, "abbe_number": null, "onset_of_direct_absorption_at_1_per_μm_eV": 2.4, "onset_above_band_gap_eV": 0.3, "onset_of_direct_absorption_at_10_per_μm_eV": 2.85, "direct_absorption_at_589_nm_per_μm": 0, "efficiency_of_an_ideal_solar_cell_0.5_μm_thick_by_direct_absorption_percent": 12.2}, "ground_state": {"method": "r²SCAN+rVV10", "program": "dft", "energy_above_hull_meV_per_atom": 35, "magnetic_order": "none"}, "notes_on_the_results": {"notes": ["Every transition is moved up by 0.54 eV, which makes the least direct gap 2.37 eV, as in HSE06. The band gap in HSE06 is 2.10 eV, and without phonons nothing is absorbed between the two.", "The transition across r²SCAN+rVV10's least direct gap, at a point near k = (0.17, 0.5, −0.5), is weak: its Kane energy 2|p|²/m is 0.21 eV, as a mean over polarisations. The first transition at that point whose mean Kane energy is 1 eV or more lies 1.14 eV higher.", "Some polarisation reaches 1 per μm at 2.37 eV, and at 2.56 eV all of them do, a spread of 0.19 eV. The first polarisation lies at 34° from c and the last along b, 90° apart.", "Up to 9 eV, the mean ε₂, smoothed by 0.1 eV, has peaks of 4.3 at 3.6 eV and 7.6 at 6.7 eV.", "The mean index rises by 0.3070 from 656 to 486 nm, for an Abbe number of 4.8, which doesn't count, since the crystal absorbs at or near those wavelengths.", "Sunlight (AM1.5G) offers 12.5 mA/cm² above the band gap of 2.10 eV, of which a film 500 nm thick on a mirror, with no reflection at its front, absorbs 7.4 by direct transitions. With only the radiative loss of a perfect absorber with that gap, a film's efficiency would be 12.2%.", "Spin–orbit coupling, which is left out, narrows the least direct gap by 0.22 eV, and may move the onsets by as much."]}, "run_times": {"this_property": ["HSE06 single point with band energies (6 atoms, 48 k-points, bands at 8 k-points): 29 s on 16 vCPUs (Intel Xeon).", "r²SCAN+rVV10 single point with independent-particle optics (6 atoms, 72 k-points, 36-point k-mesh for the optics, 93 bands, k·p interpolation between the k-points): 36 s on 4 vCPUs (Intel Xeon).", "r²SCAN+rVV10 single point with independent-particle optics (6 atoms, 72 k-points, 1 k-point for the optics, 19 empty bands): 18 s on 4 vCPUs (Intel Xeon).", "Together these used 11 vCPU-minutes."]}}